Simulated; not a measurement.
{"formula": "ReO3F", "space_group": "P2/c", "property": "band gap under pressure", "method": {"name": "r²SCAN+rVV10, from cells of slightly less and more volume with the shape and atoms relaxed, at 0 K", "program": "dft", "known_error": "In our tests of r²SCAN on nine mostly stiff crystals without moments, the gap's dE/d ln V was on average 1.0 eV from the measured one and its dE/dP 7 meV per GPa, though a soft crystal's error per GPa can be many times that."}, "notes": ["Its molecules, chains or layers are only weakly bound to one another, so the modulus, and any slope per GPa, is rough.", "The slopes leave out spin–orbit coupling, which can change them.", "The remaining notes are on the crystal's structure and ground state.", "The gap in r²SCAN+rVV10 is typically 20 to 30% too narrow, by our tests."], "values": {"gap_slope_with_pressure_meV_per_GPa": -74.9, "gap_slope_with_log_volume_eV": 1.45, "least_direct_gap_slope_with_log_volume_eV": 1.29, "hydrostatic_bulk_modulus_GPa": 19.3}, "structure": {"cell": {"a": 6.741, "b": 5.906, "c": 10.182, "beta": 90.05}, "sites": [["Re", "2e", 0, 0.0553, 0.25], ["Re", "4g", 0.3344, 0.2834, 0.8644], ["O", "2f", 0.5, 0.5507, 0.25], ["O", "4g", 0.1494, 0.2298, 0.1652], ["O", "4g", 0.1655, 0.032, 0.8908], ["O", "4g", 0.1881, 0.4993, 0.9107], ["O", "4g", 0.485, 0.2412, 0.9937], ["F", "2f", 0.5, 0.9553, 0.25], ["F", "4g", 0.1669, 0.234, 0.6877]], "relaxed_in": "r²SCAN+rVV10", "starting_structure": "a calculated one from the Materials Project"}, "ground_state": {"method": "r²SCAN+rVV10", "program": "dft", "energy_above_hull_meV_per_atom": 0, "band_gap_eV": 3.44, "band_gap_with_spin_orbit_eV": 3.39, "magnetic_order": "none"}, "notes_on_the_results": {"notes": ["With 2% less and more volume (steps of 0.02 in ln V), and the shape and atoms relaxed, the pressure changes by +0.43 and −0.35 GPa, which is a bulk modulus of 19.3 GPa. Each 1% of volume changes a by 0.11%, b by 0.46% and c by 0.43%, and the angles too.", "The r²SCAN+rVV10 gap changes by −30 meV when squeezed and by +28 meV when stretched, so dE/d ln V is 1.45 eV and dE/dP is −74.9 meV per GPa.", "The least direct gap changes by −26 meV when squeezed and by +25 meV when stretched, so its dE/d ln V is 1.29 eV and its dE/dP is −66.5 meV per GPa."]}, "run_times": {"this_property": ["r²SCAN+rVV10 relaxation in a fixed cell, 9 runs (30 atoms, 96 k-points): from 10 s (1 step) to 49 s (7 steps) on 16 vCPUs (AMD EPYC), summing to 4.4 min.", "r²SCAN+rVV10 single point with band energies, 3 runs (30 atoms, 24 k-points, bands at 34 k-points): 11 to 13 s each on 16 vCPUs (AMD EPYC), summing to 35 s.", "Together these used 80 vCPU-minutes."]}}